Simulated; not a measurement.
{"material": "amorphous SiO₂/largely crystalline HfO₂ with an oxide layer of 75% Ba and 25% Ag", "family": "dipole layers between amorphous silica and largely crystalline hafnia", "design": {"dopant": "Ba", "codopant": "Ag", "share": 25}, "added_cations_1e14_per_cm2": {"Ag": 1.81, "Ba": 5.44}, "method": "Learned potentials made this structure. NEP89 quenched the two films, and PET-MAD relaxed them, and then, with every mass set to 25 u, melted the middle of the stack at 5000 K, held it at 3200 K for 4.5 ps, cooled it to 1400 K in 9 ps and then to 100 K, and relaxed it. r²SCAN at 500 eV (PAW, Γ point, dipole correction) then relaxed it for up to 12 steps, towards 0.12 eV/Å. Atoms tagged 0 stayed where the potentials put them, and those tagged 2 moved as one body. The undoped stacks' and crystalline oxides' values were calculated beforehand in the DFT code, with the same PAW files. A threshold shift is the vacuum step of a blank, which is the same stack with a layer of HfO₂, less this stack's.", "check_against_measurements": "This method missed its check: for six elements, differences between mean shifts were 0.32 V off, where 0.25 was allowed and predicting no change gives 0.44. That supports a large change's direction, and not its size. The other quantities are unchecked. No measured shift was compared for Ag. No measured shift was compared for Ba.", "limits": "There is no silicon channel, gate metal or fixed charge, and the layer was put at the interface by hand. The potentials have no explicit long-range electrostatics. PET-MAD's energies favour large dipoles more than r²SCAN's do, so it probably exaggerates differences between layers. The slab's free faces can set its gap. The melt's height is fixed by an assumed volume for each oxide, which the added thickness mostly repeats.", "note": "This is one small glass. Its step scatters from glass to glass by 0.6 to 1.2 V, depending on the layer, so only the mean of many is a prediction. A state's shares are as the DFT code divides it among the atoms, and another division would give other shares.", "zero_of_the_shifts": "The blank only adds HfO₂ to HfO₂, which should shift nothing, yet its vacuum step lies 0.26 ± 0.05 V from that of the stack with no layer, for an unknown cause. So the zero of these shifts is unsure by about that much, and those from the blank were mostly more negative than the measured ones.", "threshold_shift_of_all_cells_V": {"mean": -1.365, "standard_error": 0.095, "cells": 126, "mean_from_the_stack_with_no_layer": -1.102}, "r2SCAN": {"vacuum_step_hafnia_less_silica_eV": -0.654, "slab_gap_eV": 3.693, "highest_filled_state_shares": {"Si": 0.01, "O": 0.45, "Hf": 0.02, "Ba": 0.0, "Ag": 0.52}, "lowest_empty_state_shares": {"Si": 0.01, "O": 0.43, "Hf": 0.45, "Ba": 0.07, "Ag": 0.04}, "threshold_shift_V": -0.962, "largest_force_left_eV_per_angstrom": 0.09, "dopants": {"Ag": {"effective_coordination_number": 2.03, "oxygen_bond_angstrom": 2.078, "share_of_its_oxygens_on_Si": 0.5, "share_of_its_oxygens_on_Hf": 0.5}, "Ba": {"effective_coordination_number": 5.71, "oxygen_bond_angstrom": 2.745, "share_of_its_oxygens_on_Si": 0.47, "share_of_its_oxygens_on_Hf": 0.7}}, "Si_O_Si_bridges": 40, "oxygens_on_one_Si": 16, "O_O_bonds": 0}, "structure_from_the_learned_potentials": {"cell_angstrom": [10.5, 10.5, 29.0], "elements": "Si O Si O O O O O O Si O O O O Si Si O Si O Si O O O O Si O Si Si O O Si O O Si Si Si O O O Si O Si O O O Si Si Si Si O O O O O O O O O O O Si Si O O Si O O Si O O O O Hf O O O O O O O O O O O Hf Hf Hf O Hf O O O O O Hf Hf O O Hf O Hf O O O Hf O O O O Hf Hf O O Hf O O O O Hf Hf O O Hf Hf O O Hf O O Hf O O O Hf Hf O O O Hf O Hf O Hf O Ba Ba Ba O O Ag Ag Ba O O O Ba Ba O O", "tags": "111010101100101011100001100001100000100110101101111001101110001000011100111121222112111212221112212122221211222122212111211211122111122112212222111111111111111", "positions_angstrom": [[4.425, 8.824, 10.777], [9.542, 2.884, 10.576], [2.228, 0.376, 9.764], [9.895, 1.526, 5.995], [8.28, 6.008, 15.94], [2.95, 8.216, 5.273], [4.074, 7.753, 11.853], [3.954, 6.67, 8.697], [5.316, 3.83, 17.715], [5.804, 3.417, 16.228], [7.539, 0.433, 5.226], [5.524, 9.154, 5.198], [0.844, 7.184, 11.877], [8.316, 4.594, 7.638], [7.275, 9.424, 11.222], [4.426, 3.384, 8.521], [3.172, 1.297, 10.738], [6.944, 5.33, 8.247], [1.099, 5.745, 15.556], [0.412, 2.685, 6.538], [1.203, 8.597, 7.184], [1.874, 0.763, 8.162], [1.94, 2.366, 6.121], [6.314, 6.731, 7.586], [8.034, 6.232, 11.01], [10.326, 4.081, 5.973], [7.068, 9.426, 5.668], [8.041, 10.284, 8.267], [0.317, 2.795, 8.167], [5.504, 8.377, 9.616], [1.976, 7.094, 15.777], [9.375, 7.399, 7.218], [2.1, 6.208, 6.767], [9.219, 7.242, 5.601], [4.06, 9.236, 5.927], [2.875, 1.327, 6.972], [7.207, 2.634, 16.138], [3.12, 4.274, 8.192], [8.546, 5.795, 5.276], [6.738, 6.164, 16.402], [5.633, 9.836, 11.48], [1.636, 7.568, 5.994], [7.707, 7.849, 11.191], [5.764, 4.244, 8.167], [7.111, 5.651, 9.805], [3.086, 2.904, 11.011], [8.265, 1.59, 6.103], [5.114, 7.672, 8.233], [0.473, 6.86, 10.373], [4.444, 3.302, 10.143], [7.628, 10.199, 9.802], [0.289, 7.352, 5.068], [3.415, 0.221, 5.928], [9.572, 5.993, 10.466], [3.04, 9.483, 10.063], [9.588, 9.929, 7.932], [7.774, 5.36, 12.31], [1.619, 3.313, 10.415], [8.081, 10.2, 12.343], [7.849, 1.303, 7.682], [10.303, 8.498, 7.981], [2.657, 5.803, 8.242], [1.513, 6.06, 9.38], [7.112, 9.356, 7.3], [8.732, 4.411, 6.094], [4.313, 8.902, 7.478], [8.168, 8.371, 5.066], [0.331, 2.46, 9.779], [3.258, 3.534, 12.465], [0.052, 8.216, 9.545], [4.19, 2.051, 7.618], [7.878, 3.098, 5.602], [9.918, 5.291, 16.68], [5.073, 8.374, 18.578], [0.745, 5.966, 20.336], [10.359, 6.782, 17.908], [0.74, 4.215, 23.933], [0.943, 3.035, 19.979], [4.242, 4.215, 23.933], [0.741, 9.464, 23.933], [9.493, 1.806, 21.923], [9.807, 0.264, 15.441], [3.375, 7.308, 14.976], [7.742, 9.463, 23.932], [3.819, 1.06, 16.603], [5.894, 4.37, 19.512], [5.861, 1.322, 19.714], [4.243, 9.463, 23.933], [0.913, 10.054, 16.426], [5.992, 9.781, 22.113], [5.99, 1.808, 21.924], [9.493, 9.78, 22.112], [7.583, 5.692, 20.318], [2.842, 9.799, 17.35], [9.437, 2.909, 19.802], [2.491, 8.313, 23.504], [4.238, 7.023, 23.871], [4.436, 2.988, 19.985], [9.493, 3.064, 23.506], [9.397, 1.385, 18.646], [4.242, 5.648, 22.403], [7.744, 4.214, 23.934], [7.744, 7.022, 23.874], [4.243, 1.774, 23.88], [9.489, 6.42, 19.611], [2.491, 4.532, 22.115], [4.68, 5.915, 20.119], [4.607, 2.625, 15.502], [9.493, 4.528, 22.111], [5.992, 3.063, 23.506], [9.493, 8.312, 23.504], [2.664, 7.12, 17.291], [0.742, 7.022, 23.877], [4.243, 0.401, 22.407], [2.486, 7.059, 21.919], [4.084, 0.38, 20.308], [0.743, 1.773, 23.879], [7.588, 0.278, 20.291], [6.335, 7.4, 19.7], [8.956, 2.068, 15.39], [2.494, 1.811, 21.925], [2.631, 2.078, 17.938], [9.452, 10.114, 19.571], [2.492, 3.065, 23.508], [0.852, 0.251, 20.305], [2.08, 0.861, 15.386], [2.438, 1.687, 19.832], [5.993, 4.531, 22.115], [5.993, 7.056, 21.921], [4.35, 8.384, 16.623], [8.288, 8.208, 19.574], [9.401, 4.527, 18.597], [4.74, 10.014, 15.579], [7.743, 0.398, 22.406], [0.741, 5.65, 22.403], [1.011, 8.376, 15.386], [5.392, 0.978, 17.89], [7.742, 1.772, 23.875], [0.743, 0.401, 22.406], [0.052, 9.449, 18.121], [7.744, 5.648, 22.404], [9.495, 7.056, 21.921], [5.992, 8.313, 23.503], [2.493, 9.784, 22.116], [4.722, 5.872, 13.281], [2.496, 4.779, 18.593], [2.42, 8.446, 19.624], [10.187, 3.442, 15.971], [8.874, 2.545, 13.554], [5.211, 9.919, 13.596], [2.561, 2.219, 13.932], [0.009, 9.494, 12.883], [0.713, 0.835, 10.257], [5.979, 4.937, 15.581], [7.283, 2.941, 19.794], [10.355, 4.51, 12.781], [7.387, 2.367, 11.588], [6.617, 6.091, 18.061], [6.026, 7.496, 15.899]]}, "structure_after_r2SCAN": {"cell_angstrom": [10.5, 10.5, 29.0], "elements": "Si O Si O O O O O O Si O O O O Si Si O Si O Si O O O O Si O Si Si O O Si O O Si Si Si O O O Si O Si O O O Si Si Si Si O O O O O O O O O O O Si Si O O Si O O Si O O O O Hf O O O O O O O O O O O Hf Hf Hf O Hf O O O O O Hf Hf O O Hf O Hf O O O Hf O O O O Hf Hf O O Hf O O O O Hf Hf O O Hf Hf O O Hf O O Hf O O O Hf Hf O O O Hf O Hf O Hf O Ba Ba Ba O O Ag Ag Ba O O O Ba Ba O O", "tags": "111010101100101011100001100001100000100110101101111001101110001000011100111121222112111212221112212122221211222122212111211211122111122112212222111111111111111", "positions_angstrom": [[4.441, 8.826, 10.758], [9.536, 2.874, 10.567], [2.229, 0.371, 9.762], [9.895, 1.526, 5.995], [8.473, 5.777, 15.798], [2.95, 8.216, 5.273], [4.113, 7.754, 11.838], [3.954, 6.67, 8.697], [5.435, 3.605, 17.586], [5.994, 3.211, 16.118], [7.539, 0.433, 5.226], [5.524, 9.154, 5.198], [0.855, 7.112, 11.862], [8.316, 4.594, 7.638], [7.291, 9.395, 11.217], [4.426, 3.384, 8.521], [3.17, 1.289, 10.741], [6.941, 5.328, 8.246], [1.246, 5.55, 15.423], [0.412, 2.685, 6.538], [1.203, 8.597, 7.184], [1.874, 0.763, 8.162], [1.94, 2.366, 6.121], [6.311, 6.724, 7.568], [8.041, 6.201, 11.004], [10.326, 4.081, 5.973], [7.068, 9.426, 5.668], [8.041, 10.284, 8.267], [0.317, 2.795, 8.167], [5.517, 8.374, 9.596], [2.146, 6.878, 15.674], [9.375, 7.399, 7.218], [2.1, 6.208, 6.767], [9.219, 7.242, 5.601], [4.06, 9.236, 5.927], [2.875, 1.327, 6.972], [7.433, 2.488, 16.095], [3.12, 4.274, 8.192], [8.546, 5.795, 5.276], [6.932, 5.937, 16.273], [5.655, 9.841, 11.439], [1.636, 7.568, 5.994], [7.7, 7.813, 11.211], [5.764, 4.244, 8.167], [7.098, 5.663, 9.798], [3.085, 2.894, 11.014], [8.265, 1.59, 6.103], [5.116, 7.665, 8.223], [0.467, 6.833, 10.356], [4.435, 3.301, 10.142], [7.653, 10.168, 9.8], [0.289, 7.352, 5.068], [3.415, 0.221, 5.928], [9.562, 5.979, 10.434], [3.049, 9.48, 10.052], [9.588, 9.929, 7.932], [7.776, 5.318, 12.296], [1.617, 3.299, 10.42], [8.103, 10.168, 12.336], [7.849, 1.303, 7.682], [10.303, 8.498, 7.981], [2.657, 5.803, 8.242], [1.506, 6.041, 9.365], [7.112, 9.356, 7.3], [8.732, 4.411, 6.094], [4.313, 8.902, 7.478], [8.168, 8.371, 5.066], [0.326, 2.447, 9.776], [3.264, 3.528, 12.465], [0.055, 8.203, 9.542], [4.19, 2.051, 7.618], [7.878, 3.098, 5.602], [10.098, 5.068, 16.588], [5.255, 8.084, 18.485], [0.931, 5.681, 20.232], [10.551, 6.524, 17.823], [0.931, 3.926, 23.823], [1.129, 2.744, 19.882], [4.432, 3.926, 23.823], [0.932, 9.175, 23.824], [9.684, 1.517, 21.814], [10.03, 0.06, 15.356], [3.553, 7.092, 14.884], [7.932, 9.174, 23.823], [4.041, 0.848, 16.516], [6.073, 4.086, 19.39], [6.063, 1.035, 19.616], [4.433, 9.175, 23.823], [1.136, 9.847, 16.353], [6.183, 9.492, 22.004], [6.181, 1.519, 21.814], [9.683, 9.492, 22.003], [7.764, 5.408, 20.204], [3.042, 9.581, 17.277], [9.626, 2.641, 19.695], [2.682, 8.024, 23.394], [4.429, 6.735, 23.761], [4.629, 2.705, 19.874], [9.683, 2.775, 23.396], [9.594, 1.127, 18.523], [4.433, 5.36, 22.293], [7.934, 3.925, 23.824], [7.935, 6.733, 23.764], [4.434, 1.485, 23.77], [9.672, 6.145, 19.52], [2.682, 4.244, 22.005], [4.874, 5.631, 20.005], [4.864, 2.356, 15.349], [9.683, 4.239, 22.001], [6.183, 2.774, 23.397], [9.683, 8.024, 23.395], [2.833, 6.877, 17.185], [0.932, 6.733, 23.768], [4.434, 0.113, 22.298], [2.677, 6.77, 21.81], [4.278, 0.097, 20.2], [0.933, 1.484, 23.769], [7.781, -0.002, 20.177], [6.533, 7.119, 19.592], [9.179, 1.868, 15.372], [2.684, 1.522, 21.815], [2.821, 1.849, 17.834], [9.65, 9.848, 19.442], [2.682, 2.776, 23.398], [1.046, -0.04, 20.19], [2.311, 0.646, 15.288], [2.647, 1.417, 19.723], [6.184, 4.242, 22.005], [6.183, 6.768, 21.812], [4.536, 8.135, 16.536], [8.48, 7.928, 19.474], [9.591, 4.267, 18.496], [4.944, 9.776, 15.533], [7.934, 0.11, 22.296], [0.932, 5.362, 22.294], [1.209, 8.184, 15.309], [5.613, 0.744, 17.784], [7.933, 1.483, 23.766], [0.934, 0.112, 22.297], [0.233, 9.17, 18.003], [7.935, 5.359, 22.294], [9.686, 6.767, 21.812], [6.182, 8.025, 23.394], [2.684, 9.496, 22.006], [4.92, 5.798, 13.147], [2.663, 4.532, 18.523], [2.623, 8.181, 19.53], [10.436, 3.205, 15.954], [9.105, 2.379, 13.545], [5.251, 9.828, 13.538], [2.662, 2.132, 13.917], [0.037, 9.425, 12.907], [0.714, 0.829, 10.249], [6.147, 4.723, 15.455], [7.466, 2.666, 19.67], [10.457, 4.46, 12.763], [7.458, 2.267, 11.702], [6.832, 5.835, 17.929], [6.215, 7.275, 15.789]]}, "run_times": ["melt and quench of 2 cells with the learned potential PET-MAD, 64 runs (159 atoms): 2,078 to 5,082 s each on 4 vCPUs (AMD EPYC, Intel Xeon).", "r²SCAN relaxation, 126 runs (159 atoms): 127 to 819 s each on 16 vCPUs (AMD EPYC, Intel Xeon).", "HSE06 single point, 4 runs (159 atoms): 568 to 1,014 s each on 16 vCPUs (AMD EPYC, Intel Xeon)."]}